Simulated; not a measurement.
{"series": "Ions by the loss of Cl from SiEtₙCl2, in the gas", "what_changes": "the number of Et ligands, n", "about": "These values are gathered from the members' own records, and the series may have further members that aren't given here. A pair of members is compared in the methods that have both. The methods disagree on it if two put it in opposite orders, each by more than any stated margin, and it's otherwise too close to tell if one is within that margin. Signs are counted likewise. A percentage is null where the mean size is within the margin. Agreement between methods doesn't show that they're right.", "quantities": [{"quantity": "the threshold at 0 K of dissociative attachment, with the electron on what is lost, in eV", "methods_and_checks": ["A threshold is the least energy that an electron has to bring for the parts at rest, with no barrier or resonance calculated, and a negative one means that the step gives out energy. Single points in PySCF, in a triple-zeta basis with diffuse functions (quadruple zeta for CCSD(T)), on ωB97X-D3(BJ) structures, with a shared spin–orbit shift and, unless the value is vertical, zero-point energy. A member may never have been made. Each ion has the lowest form that any start reached. Other isomers weren't searched for, and may lie lower. Thresholds of attachment aren't checked against measurements."], "members": [{"member": "e⁻ + SiCl2 → SiCl + Cl⁻", "ωB97M-V": 0.96, "PBE0-D3(BJ)": 0.88, "r²SCAN-D4": 0.86, "B2GP-PLYP-D3(BJ)": 0.87, "CCSD(T)": 0.89}, {"member": "e⁻ + SiEtCl2 → SiEtCl + Cl⁻", "ωB97M-V": -0.3, "PBE0-D3(BJ)": 0.04, "r²SCAN-D4": 0.14, "B2GP-PLYP-D3(BJ)": -0.1, "CCSD(T)": -0.2}, {"member": "e⁻ + SiEt2Cl2 → SiEt2Cl + Cl⁻", "ωB97M-V": 1.47, "PBE0-D3(BJ)": 1.33, "r²SCAN-D4": 1.27, "B2GP-PLYP-D3(BJ)": 1.39, "CCSD(T)": 1.43}], "agreement": {"margin": 0.05, "all methods": {"on_each_member's_sign": {"agree": 2, "disagree": 1}, "on_each_pair's_order": {"agree": 3, "disagree": 0}}, "PBE0-D3(BJ) against ωB97M-V": {"on_each_member's_sign": {"agree": 2, "disagree": 0, "too_close_to_tell": 1}, "on_each_pair's_order": {"agree": 3, "disagree": 0}, "mean_difference": 0.04, "mean_absolute_difference_as_percent_of_the_mean_size": 20.5, "mean_absolute_difference_in_changes_between_members_as_percent_of_their_mean_size": 27.1}, "r²SCAN-D4 against ωB97M-V": {"on_each_member's_sign": {"agree": 2, "disagree": 1}, "on_each_pair's_order": {"agree": 3, "disagree": 0}, "mean_difference": 0.0467, "mean_absolute_difference_as_percent_of_the_mean_size": 27.1, "mean_absolute_difference_in_changes_between_members_as_percent_of_their_mean_size": 36.2}, "B2GP-PLYP-D3(BJ) against ωB97M-V": {"on_each_member's_sign": {"agree": 3, "disagree": 0}, "on_each_pair's_order": {"agree": 3, "disagree": 0}, "mean_difference": 0.01, "mean_absolute_difference_as_percent_of_the_mean_size": 13.6, "mean_absolute_difference_in_changes_between_members_as_percent_of_their_mean_size": 16.4}, "CCSD(T) against ωB97M-V": {"on_each_member's_sign": {"agree": 3, "disagree": 0}, "on_each_pair's_order": {"agree": 3, "disagree": 0}, "mean_difference": -0.00333, "mean_absolute_difference_as_percent_of_the_mean_size": 7.7, "mean_absolute_difference_in_changes_between_members_as_percent_of_their_mean_size": 9.6}}}, {"quantity": "the threshold at 0 K of dissociative ionisation, in eV", "methods_and_checks": ["A threshold is the least energy that an electron has to bring for the parts at rest, with no barrier or resonance calculated, and a negative one means that the step gives out energy. Single points in PySCF, in a triple-zeta basis with diffuse functions (quadruple zeta for CCSD(T)), on ωB97X-D3(BJ) structures, with a shared spin–orbit shift and, unless the value is vertical, zero-point energy. A member may never have been made. Each ion has the lowest form that any start reached. Other isomers weren't searched for, and may lie lower. The check that follows covers only the members that are marked as within it. On 16 measured thresholds of dissociative ionisation (of halomethanes, three hydrides and three carbonyls), ωB97M-V is off by a mean of 0.25 eV (2.1%), which passes the limit of 3% that was set beforehand, as do its trends."], "members": [{"member": "e⁻ + SiCl2 → SiCl⁺ + Cl + 2 e⁻", "ωB97M-V": 11.66, "PBE0-D3(BJ)": 11.85, "r²SCAN-D4": 11.92, "B2GP-PLYP-D3(BJ)": 11.66, "CCSD(T)": 11.71}, {"member": "e⁻ + SiEtCl2 → SiEtCl⁺ + Cl + 2 e⁻", "ωB97M-V": 11.66, "PBE0-D3(BJ)": 11.75, "r²SCAN-D4": 11.79, "B2GP-PLYP-D3(BJ)": 11.67, "CCSD(T)": 11.76}, {"member": "e⁻ + SiEt2Cl2 → SiEt2Cl⁺ + Cl + 2 e⁻", "ωB97M-V": 11.44, "PBE0-D3(BJ)": 11.41, "r²SCAN-D4": 11.45, "B2GP-PLYP-D3(BJ)": 11.39, "CCSD(T)": 11.51}], "agreement": {"margin": 0.05, "all methods": {"on_each_member's_sign": {"agree": 3, "disagree": 0}, "on_each_pair's_order": {"agree": 2, "disagree": 0, "too_close_to_tell": 1}}, "PBE0-D3(BJ) against ωB97M-V": {"on_each_member's_sign": {"agree": 3, "disagree": 0}, "on_each_pair's_order": {"agree": 2, "disagree": 0, "too_close_to_tell": 1}, "mean_difference": 0.0833, "mean_absolute_difference_as_percent_of_the_mean_size": 0.9, "mean_absolute_difference_in_changes_between_members_as_percent_of_their_mean_size": 100.0}, "r²SCAN-D4 against ωB97M-V": {"on_each_member's_sign": {"agree": 3, "disagree": 0}, "on_each_pair's_order": {"agree": 2, "disagree": 0, "too_close_to_tell": 1}, "mean_difference": 0.133, "mean_absolute_difference_as_percent_of_the_mean_size": 1.2, "mean_absolute_difference_in_changes_between_members_as_percent_of_their_mean_size": 113.6}, "B2GP-PLYP-D3(BJ) against ωB97M-V": {"on_each_member's_sign": {"agree": 3, "disagree": 0}, "on_each_pair's_order": {"agree": 2, "disagree": 0, "too_close_to_tell": 1}, "mean_difference": -0.0133, "mean_absolute_difference_as_percent_of_the_mean_size": 0.2, "mean_absolute_difference_in_changes_between_members_as_percent_of_their_mean_size": 27.3}, "CCSD(T) against ωB97M-V": {"on_each_member's_sign": {"agree": 3, "disagree": 0}, "on_each_pair's_order": {"agree": 2, "disagree": 0, "too_close_to_tell": 1}, "mean_difference": 0.0733, "mean_absolute_difference_as_percent_of_the_mean_size": 0.6, "mean_absolute_difference_in_changes_between_members_as_percent_of_their_mean_size": 22.7}}}, {"quantity": "the threshold at 0 K of dissociative attachment, with the electron on what remains, in eV", "methods_and_checks": ["A threshold is the least energy that an electron has to bring for the parts at rest, with no barrier or resonance calculated, and a negative one means that the step gives out energy. Single points in PySCF, in a triple-zeta basis with diffuse functions (quadruple zeta for CCSD(T)), on ωB97X-D3(BJ) structures, with a shared spin–orbit shift and, unless the value is vertical, zero-point energy. A member may never have been made. Each ion has the lowest form that any start reached. Other isomers weren't searched for, and may lie lower. Thresholds of attachment aren't checked against measurements."], "members": [{"member": "e⁻ + SiCl2 → SiCl⁻ + Cl", "ωB97M-V": 3.43, "PBE0-D3(BJ)": 3.1, "r²SCAN-D4": 3.07, "B2GP-PLYP-D3(BJ)": 3.22, "CCSD(T)": 3.18}, {"member": "e⁻ + SiEtCl2 → SiEtCl⁻ + Cl", "ωB97M-V": 2.5, "PBE0-D3(BJ)": 2.56, "r²SCAN-D4": 2.62, "B2GP-PLYP-D3(BJ)": 2.54, "CCSD(T)": 2.43}, {"member": "e⁻ + SiEt2Cl2 → SiEt2Cl⁻ + Cl", "ωB97M-V": 3.36, "PBE0-D3(BJ)": 3.4, "r²SCAN-D4": 3.43, "B2GP-PLYP-D3(BJ)": 3.38, "CCSD(T)": 3.3}], "agreement": {"margin": 0.05, "all methods": {"on_each_member's_sign": {"agree": 3, "disagree": 0}, "on_each_pair's_order": {"agree": 2, "disagree": 1}}, "PBE0-D3(BJ) against ωB97M-V": {"on_each_member's_sign": {"agree": 3, "disagree": 0}, "on_each_pair's_order": {"agree": 2, "disagree": 1}, "mean_difference": -0.0767, "mean_absolute_difference_as_percent_of_the_mean_size": 4.6, "mean_absolute_difference_in_changes_between_members_as_percent_of_their_mean_size": 41.9}, "r²SCAN-D4 against ωB97M-V": {"on_each_member's_sign": {"agree": 3, "disagree": 0}, "on_each_pair's_order": {"agree": 2, "disagree": 1}, "mean_difference": -0.0567, "mean_absolute_difference_as_percent_of_the_mean_size": 5.9, "mean_absolute_difference_in_changes_between_members_as_percent_of_their_mean_size": 51.6}, "B2GP-PLYP-D3(BJ) against ωB97M-V": {"on_each_member's_sign": {"agree": 3, "disagree": 0}, "on_each_pair's_order": {"agree": 2, "disagree": 1}, "mean_difference": -0.05, "mean_absolute_difference_as_percent_of_the_mean_size": 2.9, "mean_absolute_difference_in_changes_between_members_as_percent_of_their_mean_size": 26.9}, "CCSD(T) against ωB97M-V": {"on_each_member's_sign": {"agree": 3, "disagree": 0}, "on_each_pair's_order": {"agree": 2, "disagree": 1}, "mean_difference": -0.127, "mean_absolute_difference_as_percent_of_the_mean_size": 4.1, "mean_absolute_difference_in_changes_between_members_as_percent_of_their_mean_size": 20.4}}}]}